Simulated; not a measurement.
{"material": "amorphous SiO₂/largely crystalline HfO₂ with an oxide layer of 75% Dy and 25% Sc", "family": "dipole layers between amorphous silica and largely crystalline hafnia", "design": {"dopant": "Sc", "codopant": "Dy", "share": 75}, "added_cations_1e14_per_cm2": {"Dy": 5.44, "Sc": 1.81}, "method": "Learned potentials made this structure. NEP89 quenched the two films, and PET-MAD relaxed them, and then, with every mass set to 25 u, melted the middle of the stack at 5000 K, held it at 3200 K for 4.5 ps, cooled it to 1400 K in 9 ps and then to 100 K, and relaxed it. r²SCAN in our DFT code at 500 eV (PAW, Γ point, dipole correction) then relaxed it for up to 12 steps, towards 0.12 eV/Å. Atoms tagged 0 stayed where the potentials put them, and those tagged 2 moved as one body. The undoped stacks' and crystalline oxides' values were calculated beforehand in our DFT code, with the same PAW files. A threshold shift is the vacuum step of a blank, which is the same stack with a layer of HfO₂, less this stack's. The learned potential is poor for open 4f shells, so it melted Y in place of Dy, and only the DFT relaxation tells the two apart. There Dy is trivalent, with its 4f electrons held in the core, so their levels are left out of the gap.", "check_against_measurements": "This method missed its check: for six elements, differences between mean shifts were 0.32 V off, where 0.25 was allowed and predicting no change gives 0.44. That supports a large change's direction, and not its size. The other quantities are unchecked. Measured with Dy alone, in other stacks: about −0.25 V from a 1 nm cap, of which an unknown share reached the interface (Van Elshocht et al., Journal of Vacuum Science and Technology B 27, 209, 2009). Measured with Sc alone, in other stacks: −0.05 V for a whole film of its oxide, with fixed charge taken out (Adachi et al., ECS Transactions 11(4), 157, 2007).", "limits": "There is no silicon channel, gate metal or fixed charge, and the layer was put at the interface by hand. The potentials have no explicit long-range electrostatics. PET-MAD's energies favour large dipoles more than r²SCAN's do, so it probably exaggerates differences between layers. The slab's free faces can set its gap. The melt's height is fixed by an assumed volume for each oxide, which the added thickness mostly repeats.", "note": "This is one small glass. Its step scatters from glass to glass by 0.6 to 1.2 V, depending on the layer, so only the mean of many is a prediction. A state's shares are as our DFT code divides it among the atoms, and another division would give other shares.", "caution": "Some of these results are doubtful; see the notes after them.", "zero_of_the_shifts": "The blank only adds HfO₂ to HfO₂, which should shift nothing, yet its vacuum step lies 0.26 ± 0.05 V from that of the stack with no layer, for an unknown cause. So the zero of these shifts is unsure by about that much, and those from the blank were mostly more negative than the measured ones.", "threshold_shift_of_all_cells_V": {"mean": -0.432, "standard_error": 0.078, "cells": 127, "mean_from_the_stack_with_no_layer": -0.169}, "r2SCAN": {"vacuum_step_hafnia_less_silica_eV": -0.421, "slab_gap_eV": 3.891, "highest_filled_state_shares": {"Si": 0.0, "O": 0.95, "Hf": 0.04, "Dy": 0.0, "Sc": 0.0}, "lowest_empty_state_shares": {"Si": 0.06, "O": 0.51, "Hf": 0.13, "Dy": 0.22, "Sc": 0.07}, "threshold_shift_V": -1.273, "largest_force_left_eV_per_angstrom": 0.082, "dopants": {"Dy": {"effective_coordination_number": 5.41, "oxygen_bond_angstrom": 2.272, "share_of_its_oxygens_on_Si": 0.56, "share_of_its_oxygens_on_Hf": 0.63}, "Sc": {"effective_coordination_number": 4.56, "oxygen_bond_angstrom": 2.045, "share_of_its_oxygens_on_Si": 0.73, "share_of_its_oxygens_on_Hf": 0.45}}, "Si_O_Si_bridges": 38, "oxygens_on_one_Si": 20, "O_O_bonds": 0}, "structure_from_the_learned_potentials": {"cell_angstrom": [10.5, 10.5, 29.0], "elements": "Si O O O O O Si O O O O O Si Si O Si O O O Si O O O Si O Si Si Si O O Si Si O Si Si Si O O O Si Si O Si O O Si O O O O O Si O Si O O O O Si O Si O Si O O O O O O O O O O O O O O O Hf Hf O O O O O Hf Hf Hf Hf O O O O O O O Hf O Hf Hf O Hf O Hf Hf O O O O O Hf O O O O O O Hf O O O Hf O O Hf Hf O Hf O O Hf O Hf Hf O Hf O O O O O O Hf Hf O Dy O O Sc O O Dy Dy Dy O O O Dy Dy O O O Sc O", "tags": "11011111001111111000010010000111011000100000100000101010101000101110011111122212122121211121221121222221222111211212211212111112221221221112221111111111111111111111", "positions_angstrom": [[0.249, 2.196, 11.657], [0.977, 5.942, 12.96], [5.498, 1.942, 7.735], [7.563, 5.304, 15.65], [10.318, 9.762, 12.262], [5.251, 8.939, 11.688], [2.481, 6.671, 9.415], [3.778, 0.256, 18.26], [8.62, 5.064, 6.636], [3.021, 6.167, 7.942], [2.025, 8.875, 16.358], [3.1, 4.477, 12.788], [6.089, 8.032, 16.425], [1.358, 10.158, 12.53], [9.374, 6.903, 14.256], [4.716, 7.462, 11.416], [3.725, 7.427, 10.131], [2.45, 4.68, 5.733], [6.457, 4.384, 7.964], [3.416, 8.642, 6.196], [3.221, 0.674, 7.375], [8.001, 6.09, 9.291], [1.993, 8.897, 6.992], [6.089, 3.212, 6.913], [8.09, 7.911, 11.436], [8.752, 9.887, 7.258], [2.376, 6.126, 6.427], [6.188, 8.374, 7.747], [5.011, 3.895, 5.91], [5.677, 1.054, 12.209], [1.76, 4.926, 11.96], [5.798, 0.697, 13.753], [9.232, 0.253, 5.958], [7.244, 7.183, 10.266], [9.562, 2.682, 14.271], [0.744, 7.982, 7.519], [3.233, 3.182, 7.728], [9.786, 8.64, 7.43], [1.158, 7.572, 9.057], [7.53, 5.58, 7.751], [8.826, 3.444, 6.537], [0.48, 1.343, 7.576], [0.002, 1.269, 6.016], [3.533, 9.895, 5.166], [2.068, 5.548, 10.502], [3.462, 3.5, 6.129], [7.404, 2.807, 6.065], [4.726, 8.61, 7.13], [8.807, 0.345, 8.577], [3.287, 2.171, 5.222], [6.02, 6.463, 11.144], [3.953, 1.818, 8.277], [3.892, 1.373, 9.789], [2.821, 0.724, 5.769], [4.084, 6.849, 12.829], [9.991, 2.781, 5.609], [1.806, 9.942, 14.086], [9.069, 2.975, 8.079], [10.49, 5.709, 14.246], [6.768, 6.92, 7.329], [9.789, 1.638, 8.636], [0.836, 6.633, 6.589], [4.028, 5.42, 13.756], [7.237, 9.408, 7.084], [7.278, 10.489, 13.982], [10.18, 1.782, 10.192], [1.47, 1.271, 12.143], [3.229, 7.18, 5.515], [1.272, 0.677, 5.255], [0.781, 3.695, 11.637], [5.497, 1.932, 14.818], [6.484, 8.36, 9.352], [2.8, 1.528, 16.329], [9.299, 5.46, 20.09], [6.08, 8.894, 19.559], [10.044, 5.441, 23.785], [1.987, 5.447, 23.824], [7.556, 3.699, 22.016], [2.363, 2.077, 18.487], [0.839, 0.192, 23.405], [6.07, 1.887, 19.702], [10.082, 3.691, 21.827], [1.989, 8.941, 23.824], [0.231, 1.955, 15.065], [4.789, 5.453, 23.766], [10.15, 0.193, 19.605], [3.42, 8.946, 22.289], [10.184, 3.575, 19.69], [6.548, 3.619, 15.496], [3.608, 8.947, 20.156], [4.791, 1.952, 23.767], [6.043, 6.937, 17.601], [10.081, 7.193, 21.828], [4.83, 7.198, 21.807], [8.83, 1.923, 20.172], [8.869, 3.561, 18.182], [8.672, 5.449, 22.312], [5.525, 4.782, 13.971], [8.672, 1.949, 22.312], [0.84, 7.194, 23.406], [7.558, 7.201, 22.016], [6.08, 0.201, 23.399], [4.789, 8.95, 23.763], [4.596, 0.593, 16.343], [0.841, 3.693, 23.406], [2.301, 0.193, 22.006], [4.829, 3.696, 21.811], [6.185, 5.366, 19.655], [6.387, 3.535, 17.44], [8.948, 7.213, 18.044], [6.082, 3.7, 23.399], [6.446, 0.845, 17.087], [1.002, 7.152, 18.189], [7.229, 5.451, 23.829], [3.546, 2.076, 20.155], [2.304, 3.696, 22.009], [10.045, 8.949, 23.784], [10.05, 7.411, 19.692], [9.472, 2.046, 12.708], [1.991, 1.942, 23.824], [8.937, 9.023, 20.204], [6.082, 7.201, 23.396], [3.682, 5.405, 20.191], [1.123, 0.294, 17.943], [5.016, 7.126, 19.566], [1.153, 0.321, 15.833], [3.54, 7.19, 18.191], [3.421, 1.946, 22.292], [7.232, 1.952, 23.834], [7.554, 0.202, 22.017], [4.845, 3.794, 19.663], [7.229, 8.952, 23.83], [3.42, 5.448, 22.292], [5.086, 0.018, 19.792], [2.301, 7.196, 22.004], [8.672, 8.952, 22.31], [1.185, 3.877, 18.381], [0.852, 1.86, 19.891], [0.896, 9.048, 19.817], [4.828, 0.199, 21.81], [10.049, 1.943, 23.78], [10.08, 0.189, 21.825], [2.349, 8.835, 18.443], [7.594, 2.011, 18.433], [4.588, 10.256, 14.354], [2.365, 5.478, 17.33], [9.746, 4.275, 14.02], [9.918, 9.823, 15.666], [4.162, 0.1, 11.251], [7.574, 8.654, 16.234], [8.157, 2.445, 15.069], [3.502, 8.31, 14.744], [10.092, 7.748, 16.328], [8.286, 9.986, 12.053], [0.699, 5.85, 15.691], [4.821, 9.068, 16.582], [3.706, 3.636, 18.006], [7.235, 6.466, 13.862], [7.689, 5.472, 18.063], [8.877, 0.514, 17.966], [3.38, 5.947, 15.137], [2.564, 9.505, 11.708], [8.121, 0.022, 16.032], [5.724, 7.496, 14.906]]}, "structure_after_r2SCAN": {"cell_angstrom": [10.5, 10.5, 29.0], "elements": "Si O O O O O Si O O O O O Si Si O Si O O O Si O O O Si O Si Si Si O O Si Si O Si Si Si O O O Si Si O Si O O Si O O O O O Si O Si O O O O Si O Si O Si O O O O O O O O O O O O O O O Hf Hf O O O O O Hf Hf Hf Hf O O O O O O O Hf O Hf Hf O Hf O Hf Hf O O O O O Hf O O O O O O Hf O O O Hf O O Hf Hf O Hf O O Hf O Hf Hf O Hf O O O O O O Hf Hf O Dy O O Sc O O Dy Dy Dy O O O Dy Dy O O O Sc O", "tags": "11011111001111111000010010000111011000100000100000101010101000101110011111122212122121211121221121222221222111211212211212111112221221221112221111111111111111111111", "positions_angstrom": [[0.204, 2.303, 11.602], [0.92, 6.124, 12.734], [5.498, 1.942, 7.735], [7.524, 5.496, 15.355], [10.152, 9.95, 11.89], [5.189, 9.008, 11.582], [2.487, 6.714, 9.377], [3.747, 0.582, 17.798], [8.62, 5.064, 6.636], [3.021, 6.167, 7.942], [2.06, 9.202, 16.008], [2.994, 4.543, 12.799], [6.102, 8.327, 15.983], [1.21, 10.21, 12.196], [9.316, 7.142, 13.993], [4.674, 7.537, 11.274], [3.753, 7.525, 9.957], [2.45, 4.68, 5.733], [6.457, 4.384, 7.964], [3.416, 8.642, 6.196], [3.221, 0.674, 7.375], [8.001, 6.083, 9.288], [1.993, 8.897, 6.992], [6.089, 3.212, 6.913], [8.039, 7.902, 11.426], [8.752, 9.887, 7.258], [2.376, 6.126, 6.427], [6.188, 8.374, 7.747], [5.011, 3.895, 5.91], [6.005, 1.075, 11.749], [1.727, 5.008, 11.881], [5.866, 0.947, 13.341], [9.232, 0.253, 5.958], [7.234, 7.188, 10.23], [9.513, 2.948, 14.121], [0.744, 7.982, 7.519], [3.233, 3.182, 7.728], [9.786, 8.64, 7.43], [1.134, 7.57, 9.052], [7.53, 5.58, 7.751], [8.826, 3.444, 6.537], [0.48, 1.343, 7.576], [0.002, 1.269, 6.016], [3.533, 9.895, 5.166], [2.177, 5.561, 10.44], [3.462, 3.5, 6.129], [7.404, 2.807, 6.065], [4.726, 8.61, 7.13], [8.807, 0.345, 8.577], [3.287, 2.171, 5.222], [5.977, 6.507, 11.082], [3.953, 1.818, 8.277], [3.854, 1.436, 9.801], [2.821, 0.724, 5.769], [3.927, 6.934, 12.604], [9.991, 2.781, 5.609], [1.658, 9.934, 13.737], [9.069, 2.975, 8.079], [10.419, 5.947, 14.016], [6.768, 6.92, 7.329], [9.789, 1.638, 8.636], [0.836, 6.633, 6.589], [3.952, 5.583, 13.62], [7.237, 9.408, 7.084], [7.253, 10.67, 13.74], [10.149, 1.848, 10.159], [1.425, 1.355, 12.035], [3.229, 7.18, 5.515], [1.272, 0.677, 5.255], [0.748, 3.795, 11.533], [5.533, 2.202, 14.342], [6.519, 8.393, 9.34], [2.784, 1.813, 15.844], [9.196, 5.812, 19.665], [6.002, 9.274, 19.116], [9.938, 5.808, 23.359], [1.881, 5.813, 23.398], [7.449, 4.065, 21.59], [2.279, 2.432, 18.059], [0.733, 0.558, 22.979], [6.001, 2.238, 19.35], [9.976, 4.057, 21.401], [1.882, 9.307, 23.398], [0.253, 2.318, 14.877], [4.683, 5.819, 23.34], [10.078, 0.537, 19.221], [3.314, 9.312, 21.864], [10.107, 3.929, 19.279], [6.483, 3.855, 15.274], [3.531, 9.344, 19.752], [4.684, 2.319, 23.342], [5.983, 7.27, 17.185], [9.975, 7.559, 21.402], [4.724, 7.564, 21.381], [8.756, 2.286, 19.773], [8.797, 3.89, 17.774], [8.566, 5.815, 21.886], [5.451, 4.972, 13.78], [8.566, 2.315, 21.886], [0.734, 7.56, 22.98], [7.451, 7.567, 21.59], [5.974, 0.567, 22.973], [4.683, 9.317, 23.338], [4.548, 0.904, 15.892], [0.735, 4.059, 22.98], [2.195, 0.559, 21.58], [4.723, 4.062, 21.385], [6.097, 5.749, 19.293], [6.251, 3.904, 17.212], [8.886, 7.549, 17.655], [5.976, 4.066, 22.973], [6.355, 1.257, 16.686], [0.948, 7.53, 17.838], [7.123, 5.817, 23.403], [3.458, 2.418, 19.707], [2.198, 4.062, 21.583], [9.938, 9.316, 23.358], [9.973, 7.774, 19.296], [9.412, 2.236, 12.613], [1.885, 2.309, 23.398], [8.844, 9.379, 19.778], [5.976, 7.567, 22.97], [3.563, 5.746, 19.712], [1.072, 0.621, 17.528], [4.961, 7.503, 19.159], [1.147, 0.575, 15.437], [3.509, 7.61, 17.789], [3.315, 2.312, 21.866], [7.126, 2.318, 23.408], [7.447, 0.569, 21.592], [4.782, 4.15, 19.219], [7.123, 9.318, 23.404], [3.314, 5.814, 21.866], [5.005, 0.391, 19.376], [2.195, 7.562, 21.579], [8.565, 9.318, 21.884], [1.117, 4.226, 18.007], [0.773, 2.208, 19.463], [0.816, 9.421, 19.452], [4.722, 0.565, 21.385], [9.943, 2.309, 23.354], [9.974, 0.556, 21.399], [2.279, 9.21, 18.081], [7.526, 2.356, 18.086], [4.459, 10.627, 13.703], [2.332, 5.847, 17.051], [9.629, 4.537, 13.796], [9.883, 10.161, 15.333], [4.077, 0.193, 11.298], [7.576, 8.958, 15.888], [8.127, 2.665, 14.931], [3.469, 8.56, 14.384], [10.044, 8.073, 15.967], [8.061, 10.106, 11.755], [0.654, 6.131, 15.431], [4.854, 9.411, 16.014], [3.624, 3.958, 17.56], [7.227, 6.598, 13.488], [7.624, 5.814, 17.722], [8.788, 0.847, 17.617], [3.364, 6.237, 14.965], [2.421, 9.585, 11.35], [8.088, 0.345, 15.729], [5.768, 7.743, 14.477]]}, "notes_on_the_results": {"known_limit": "Where our DFT code holds a lanthanide's 4f shell in the core, it uses pslibrary's PAW files with an added f projector. That projector was set by agreement with VASP, so a repeat in VASP isn't wholly independent. "}, "run_times": ["melt and quench of 2 cells with the learned potential PET-MAD, 64 runs (164 atoms): 2,870 to 5,125 s each on 4 vCPUs (AMD EPYC).", "r²SCAN relaxation in our DFT code, 128 runs (164 atoms): 122 to 1,159 s each on 16 vCPUs (AMD EPYC, Intel Xeon).", "HSE06 single point in our DFT code, 4 runs (164 atoms): 461 to 818 s each on 16 vCPUs (AMD EPYC, Intel Xeon)."]}